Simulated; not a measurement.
{"formula": "Ag2Ta4O11", "space_group": "R-3c", "property": "self-trapping of a carrier as a small polaron", "of": {"carrier": "electron"}, "method": {"name": "r²SCAN supercell at one k-point, searched from several distortions in PBEsol, with the carrier's self-interaction avoided by taking its energy from an orbital of the distorted, neutral cell and its forces from a run with a twentieth of it", "program": "VASP 6.6.1, with our DFT code for the permittivities", "known_error": "In 34 cases in oxides and halides, of which only three were free holes, it agreed with measurement on whether a carrier traps itself."}, "notes": ["A starting distortion around a single atom was calculated for Ta and Ag, and for no other element.", "Only a few of the crystal's bonds and sites were distorted, so a trap elsewhere isn't ruled out.", "The values leave out spin–orbit coupling.", "The remaining notes are on the crystal's structure and ground state.", "r²SCAN puts Cu's and Ag's filled d levels too high, so such a compound's gap is typically 0.8 to 1.5 eV too narrow, and can close."], "structure": {"cell": {"a": 6.213, "c": 36.957}, "sites": [["Ag", "12c", 0, 0, 0.1707], ["Ta", "6b", 0, 0, 0], ["Ta", "18e", 0.3635, 0, 0.25], ["O", "12c", 0, 0, 0.0932], ["O", "18e", 0.752, 0, 0.25], ["O", "36f", 0.0347, 0.2768, 0.531]], "relaxed_in": "r²SCAN", "starting_structure": "a calculated one from the Materials Project"}, "values": {"trapping_energy_eV": 0.0}, "ground_state": {"method": "r²SCAN", "program": "our DFT code", "energy_above_hull_meV_per_atom": 0, "magnetic_order": "none"}, "notes_on_the_results": {"notes": ["The supercell has 102 atoms, and its images lie 10.8 Å apart. In that cell, at one mean-value k-point, away from Γ, VASP relaxed four starting distortions with PBEsol, in which none bound the electron, and then the likeliest of them with r²SCAN. In r²SCAN, at that k-point, the undistorted cell's lowest empty orbital is 91% on Ta and 7% on O, counting only what lies within spheres about the atoms, which would miss much of it if it is s-like.", "No self-trapped electron was found. From the likeliest starting structure it spread too far to count as localised in both functionals, even when the forces that it exerts on the atoms were artificially increased. So the trapping energy is given as 0. A large polaron, wider than the cell, isn't ruled out."]}, "run_times": {"this_property": ["Our DFT code, r²SCAN single point (34 atoms, 32 k-points): 22 s on 4 vCPUs (Intel Xeon Platinum 8259CL).", "Our DFT code, r²SCAN DFPT Γ-point phonons, permittivity and Born charges with their ground state (34 atoms, 49 k-points, further k-points of its own for the field's response): 2.8 min on 16 vCPUs (AMD EPYC).", "pydefect, finite-size charge corrections, 4 runs: 2 to 3 s each on 4 vCPUs (AMD EPYC), summing to 10 s."]}}